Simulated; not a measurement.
{"formula": "In2AlSb3", "space_group": "I-4m2", "property": "Seebeck coefficient against doping and temperature", "of": {"carriers": "electrons"}, "method": {"name": "Boltzmann equation at a constant relaxation time, on r²SCAN's bands with spin–orbit coupling and without rVV10", "program": "The DFT code and BoltzTraP2 26.3.1", "known_error": "In our tests on 18 doped crystals with gaps under 1 eV in r²SCAN, it missed 76 measured coefficients by 24 μV/K in the median, and nine in ten by under 100. Our checks add no k-points between the lines that a note describes, so a value can occasionally be off by several times what they show, above all where many bands cross near an edge, as in a supercell."}, "notes": ["Each mass is that of one parabolic band with as many electrons and the same conductivity or Seebeck coefficient. Those are of the electrons alone, and count the undoped crystal's own among them.", "The values without an axis are for grains of all orientations side by side.", "While one sign of carrier conducts, the coefficient depends on how the relaxation time changes with energy, and not on its length. The second set of values has scattering in proportion to the density of states, which in doped crystals missed measurements by more, nearly always falling short, and sometimes had the wrong sign.", "Doping only moves the Fermi level in the static crystal's bands, which is crude at 10²¹ per cm³. Phonon drag and polarons are left out, and whether the crystal can be so doped or so heated isn't calculated.", "The remaining notes are on the crystal's structure and ground state.", "Without spin–orbit coupling, a narrow gap in r²SCAN+rVV10 of a compound of Sb, Te, Hg or Tl can be too wide as well as too narrow.", "With spin–orbit coupling a gap in r²SCAN+rVV10 is usually too narrow, so it needn't be nearer the real one than the gap without."], "caution": "Some of these results are doubtful; see the notes after them.", "structure": {"cell": {"a": 4.519, "c": 19.214}, "sites": [["In", "4e", 0, 0, 0.3365], ["Al", "2a", 0, 0, 0], ["Sb", "2c", 0, 0.5, 0.25], ["Sb", "4f", 0, 0.5, 0.5762]], "relaxed_in": "r²SCAN+rVV10", "starting_structure": "a calculated one, made by putting other elements into a structure from the Materials Project or the Crystallography Open Database and relaxing it with the learned potential PET-OMat"}, "values": {"net_doping_per_cm3": [1e+18, 1e+19, 1e+20, 1e+21], "seebeck_coefficient_microvolt_per_K": {"300 K": [-125, -64, -87, null], "600 K": [-247, -169, -139, null], "900 K": [-351, -271, -184, null]}, "seebeck_coefficient_with_scattering_by_density_of_states_microvolt_per_K": {"300 K": [-73, 8, 15, null], "600 K": [-148, -17, 47, null], "900 K": [-219, -72, 29, null]}, "seebeck_coefficient_by_axis_microvolt_per_K": {"a": {"300 K": [-125, -64, -88, null], "600 K": [-247, -169, -140, null], "900 K": [-355, -272, -185, null]}, "c": {"300 K": [-125, -64, -85, null], "600 K": [-246, -168, -135, null], "900 K": [-342, -268, -179, null]}}, "conductivity_over_relaxation_time_1e18_per_ohm_m_s": {"300 K": [0.49, 3.1, 17, null], "600 K": [0.39, 2.6, 16, null], "900 K": [0.32, 2.1, 15, null]}, "conductivity_over_relaxation_time_by_axis_1e18_per_ohm_m_s": {"a": {"300 K": [0.54, 3.3, 19, null], "600 K": [0.42, 2.9, 18, null], "900 K": [0.34, 2.3, 17, null]}, "c": {"300 K": [0.41, 2.5, 15, null], "600 K": [0.32, 2.2, 14, null], "900 K": [0.26, 1.7, 12, null]}}, "undoped_seebeck_coefficient_microvolt_per_K": {"300 K": -617, "600 K": -325, "900 K": -243}, "undoped_seebeck_coefficient_with_scattering_by_density_of_states_microvolt_per_K": {"300 K": -831, "600 K": -416, "900 K": -284}, "undoped_seebeck_coefficient_by_axis_microvolt_per_K": {"a": {"300 K": -613, "600 K": -333, "900 K": -254}, "c": {"300 K": null, "600 K": -304, "900 K": -216}}, "undoped_conductivity_over_relaxation_time_1e18_per_ohm_m_s": {"300 K": 4.4e-05, "600 K": 0.017, "900 K": 0.16}, "undoped_conductivity_over_relaxation_time_by_axis_1e18_per_ohm_m_s": {"a": {"300 K": 4.8e-05, "600 K": 0.018, "900 K": 0.17}, "c": {"300 K": null, "600 K": 0.014, "900 K": 0.13}}, "undoped_carriers_of_each_sign_per_cm3": {"300 K": 67000000000000.0, "600 K": 3.3e+16, "900 K": 4.8e+17}, "fermi_level_above_the_conduction_band_bottom_eV": {"300 K": [0.07, 0.25, 0.39, null], "600 K": [0.02, 0.19, 0.37, null], "900 K": [-0.08, 0.11, 0.33, null]}, "conductivity_mass_in_electron_masses": {"300 K": [0.057, 0.092, 0.16, null], "600 K": [0.072, 0.11, 0.17, null], "900 K": [0.11, 0.13, 0.19, null]}, "seebeck_mass_in_electron_masses": {"300 K": [0.048, 0.1, 0.66, null], "600 K": [0.071, 0.17, 0.59, null], "900 K": [0.17, 0.27, 0.6, null]}, "highest_power_factor_over_relaxation_time_1e10_W_per_m_K2_s": {"300 K": 13, "600 K": 33, "900 K": 63}, "doping_at_that_power_factor_per_cm3": {"300 K": 9e+19, "600 K": 1e+20, "900 K": 4e+20}, "seebeck_coefficient_at_that_power_factor_microvolt_per_K": {"300 K": -91, "600 K": -122, "900 K": -116}, "with_a_coefficient_of_at_least_100_microvolt_per_K": {"highest_power_factor_over_relaxation_time_1e10_W_per_m_K2_s": {"300 K": 13}, "doping_at_that_power_factor_per_cm3": {"300 K": 7e+19}, "seebeck_coefficient_at_that_power_factor_microvolt_per_K": {"300 K": -101}}, "gap_of_these_bands_eV": 0.49}, "ground_state": {"method": "r²SCAN+rVV10", "program": "dft", "energy_above_hull_meV_per_atom": 8, "magnetic_order": "none"}, "notes_on_the_results": {"notes": ["The undoped crystal's own electrons and holes change the coefficient by 10 μV/K or more up to 10¹⁸ per cm³ at 900 K, and the second set's often at heavier doping and lower temperature too. Those values hang on the gap, and on giving electrons and holes the same relaxation time. r²SCAN usually makes a gap too narrow. HSE06 gives these bands a gap of 0.70 eV.", "The bands have a gap of 0.49 eV, against a gap of 0.70 eV without spin–orbit coupling.", "Within 0.3 eV of their bottom, the conduction bands have minima at Γ (one valley).", "The sums count the calculated bands' states within 1.2 eV of the band edges, with BoltzTraP2's limit on the Fermi function's argument (fd._FD_XMAX) set to 60. For the second set, our script finds the mean squared velocity at each energy in bins of 0.005 meV, on up to eight randomly shifted k-meshes.", "BoltzTraP2 interpolated the bands from 457 k-points that symmetry leaves distinct, and misses further points near the edges by about 1 meV. The crystal's lattice planes lie up to 9.6 Å apart, so each k-point near a band edge was put on a line of 12 across the zone, at right angles to those planes. As a check, the sums were repeated with lines of half as many, and with a Fourier series that is smoother from one line to the next, each time with other random shifts. That changes the given tables of Seebeck coefficients and conductivities by 5% or less, with a coefficient's size taken as at least 86 μV/K and at most 500. Any that it changes by over 5%, or doesn't give, is null, as is an axis's coefficient wherever its conductivity is. So is any mass or power factor that rests on one, or itself changes by over 10%, or whose best doping isn't settled.", "The undoped values hang on the gap, and the coefficient above all on the assumption that electrons and holes have the same relaxation time. At 300 and 600 K they hold only for a perfect crystal, since a real one's defects can outnumber so few carriers.", "A Seebeck coefficient is also null where the Fermi level would lie over 0.5 eV beyond the gap, which wasn't calculated.", "The highest power factor is sought among the dopings of 10¹⁷ to 10²¹ per cm³ that give the coefficient the carriers' own sign, and leave the Fermi level within 0.5 eV of the gap. At 900 K it is still rising at one of those limits. At 300 K its coefficient is under 100 μV/K in size, so the carriers' own conduction of heat would leave a poor thermoelectric."]}, "run_times": {"this_property": ["r²SCAN single point, 2 runs (6 atoms): 7 s (75 k-points) and 12 s (243 k-points) on 4 vCPUs (AMD EPYC).", "r²SCAN single point with band energies, 2 runs (6 atoms, 147 k-points): 8 s (bands at 3 k-points) and 18 s (bands at 65 k-points) on 4 vCPUs (AMD EPYC).", "r²SCAN+SOC single point with band energies, 3 runs (6 atoms, 100 k-points): from 12 s (bands at 30 k-points) to 24 s (bands at 91 k-points) on 16 vCPUs (AMD EPYC), summing to 57 s.", "r²SCAN+SOC single point with band energies, 3 runs (6 atoms, 100 k-points): from 27 s (bands at 15 k-points) to 3.0 min (bands at 139 k-points) on 4 vCPUs, summing to 5.0 min.", "BoltzTraP2, band interpolation and Boltzmann transport, 3 runs (6 atoms, 12 bands): from 15 s to 24 s (both of those: 457 irreducible k-points) on 4 vCPUs (AMD EPYC), summing to 59 s.", "BoltzTraP2, band interpolation and search for valleys (6 atoms, 12 bands, 184 irreducible k-points): 8 s on 4 vCPUs (AMD EPYC).", "Together these used 43 vCPU-minutes."]}}